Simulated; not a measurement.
{"formula": "CsNpVCl6", "space_group": "P312", "property": "effective masses", "method": {"name": "r²SCAN+U+rVV10 without spin–orbit coupling or phonons, as the bare bands' conductivity masses, averaged over each edge's carriers at 300 K", "program": "The DFT code and BoltzTraP2 26.3.1"}, "notes": ["A carrier's mass is the harmonic mean over directions.", "The distance to the next band is the least at one k-point, among the states within 0.1 eV of the edge.", "The masses are averaged over magnetic domains.", "The moments are held in their order, which a real crystal may have lost at 300 K. Another order, even of nearly the same energy, can halve or double a heavy mass.", "Values are capped at 50 mₑ. A heavier mass is only rough, and the interpolation's noise can make it far too light.", "These masses can depend strongly on the U, and with the same U two codes differed by a quarter in one of our tests. Real carriers in such a crystal may hop as small polarons, which are left out.", "In reality an actinide's 5f bands are much changed by spin–orbit coupling and by correlation, which are left out, so the figures for any edge that is made of them are only a rough guide.", "The remaining notes are on the crystal's structure and ground state.", "A partly filled 5f shell has several states in r²SCAN, and a calculation can end in one that is up to 0.1 eV per atom above the lowest, with another gap and another ranking of the magnetic orders.", "The ground state's moments on neptunium are the spins alone, without the orbital moments that spin–orbit coupling brings. The real moments on neptunium, and their order, may be quite different, or they may vanish.", "r²SCAN puts the filled 5f levels of neptunium too high and the empty ones too low, so the real gap may be much wider than r²SCAN's, as it was by 1.5 to 2 eV in our tests of three dioxides.", "With spin–orbit coupling a gap in r²SCAN+U+rVV10 is usually too narrow, so it needn't be nearer the real one than the gap without.", "r²SCAN+U+rVV10 can choose the wrong magnetic order, or give one to a crystal that really has none."], "caution": "Some of these results are doubtful; see the notes after them.", "structure": {"cell": {"a": 6.748, "c": 7.767}, "sites": [["Cs", "1a", 0, 0, 0], ["Np", "1d", "1/3", "2/3", 0.5], ["V", "1f", "2/3", "1/3", 0.5], ["Cl", "6l", 0.3755, 0.0271, 0.3086]], "relaxed_in": "r²SCAN+U+rVV10 (U = 1 eV on V)", "starting_structure": "a calculated one from the Alexandria database"}, "values": {"electron_mass_mₑ": "over 50", "electron_masses_by_direction_mₑ": {"in the ab plane": "over 50", "along c": "over 50"}, "electron_density_of_states_mass_mₑ": 19, "effective_density_of_conduction_states_at_300_K_per_cm3": 2e+21, "distance_to_the_next_conduction_band_of_its_spin_eV": 0.13, "hole_mass_mₑ": "over 50", "hole_masses_by_direction_mₑ": {"in the ab plane": "over 50", "along c": "over 50"}, "hole_density_of_states_mass_mₑ": 20, "effective_density_of_valence_states_at_300_K_per_cm3": 2.3e+21, "distance_to_the_next_valence_band_of_its_spin_eV": 0.11}, "ground_state": {"method": "r²SCAN+U+rVV10", "program": "dft", "energy_above_hull_meV_per_atom": 100, "magnetic_order": "antiferromagnetic"}, "notes_on_the_results": {"notes": ["Electrons: 94 mₑ in the ab plane and 5800 along c, with a harmonic mean of 140. Their density-of-states mass, with all bands and valleys, is 18.6 mₑ. At the edge's own wavevector, the next band of its spin lies 0.16 eV higher. Among the states within 0.1 eV of the edge, that vertical distance falls to about 0.13 eV.", "Holes: 320 mₑ in the ab plane and 4700 along c, with a harmonic mean of 460. Their density-of-states mass, with all bands and valleys, is 20.4 mₑ. At the edge's own wavevector, the next band of its spin lies 0.16 eV lower. Among the states within 0.1 eV of the edge, that vertical distance falls to about 0.11 eV.", "The gap of these bands, 1.90 eV, is well under HSE06's, 3.78, so their edges may be other states than the real ones, or have other shapes.", "The magnetic cell is twice as large as the crystal's primitive cell. That folds the bands, so the next band can be the same one, brought from another wavevector.", "The remaining notes are on the crystal's structure and ground state.", "In its magnetic order, a distortion strains the crystal by up to 1.6% and shifts atoms by up to 0.09 Å, which is averaged out in the structure that is given."], "on_the_method": {"known_error": "We have no test on magnets or on bands as narrow as its electrons' and holes', whose masses depend strongly on the functional and the U, and whose real carriers often hop as small polarons."}}, "run_times": {"this_property": ["r²SCAN+U+rVV10 single point with band energies, 4 runs (18 atoms, 72 k-points, spin-polarised): from 2.9 min (bands at 34 k-points) to 13 min (bands at 320 k-points) on 16 vCPUs (Intel Xeon), summing to 33 min.", "BoltzTraP2, band interpolation and Boltzmann transport (18 atoms, 14 bands, 34 irreducible k-points): 4 s on 4 vCPUs (AMD EPYC).", "Together these used 8.8 vCPU-hours."]}}